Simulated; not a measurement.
{"formula": "Sc2Ti4Ga3N3", "space_group": "C2/c", "property": "orbital make-up of the electronic states", "method": {"name": "r²SCAN, with Löwdin's projections of the states", "program": "our DFT code", "known_error": "In our tests on 61 crystals, our DFT code and VASP agreed within 0.05 eV on a centre and 1 point on a share nine times in ten, but another choice of orbitals often changes a share by 10 to 60% of itself, and typically moves a centre by 0.1 eV, or by 0.3 for an early metal's d and 0.7 for a metal's p."}, "notes": ["Our DFT code projects the states on free atoms' orbitals, made orthogonal by Löwdin's method, and our own script averages over energy, so counts and shares are approximate.", "A shell's centre is the mean energy of the middle 80% of its filled states, over all its element's atoms, and its marks are the means around their 10% and 90% points. Its count includes its share of the bonds, so a formally empty shell has one too.", "What a shell has below the lowest energy that is counted, as in the 2s bands of N, O and F, is left out, so its count can be short.", "Energies are from the Fermi level, and states are counted down to −12 eV, or −17 for Ga 4s. A shell may have gaps between its marks, so its centre is a mean and needn't be a level. Weight in a distant band can pull a mark far out, and the centre too.", "Densities of states are of both spins, and are converged to about 5%, except beside narrow peaks and in dips. Those at the Fermi level are averaged over about 0.1 eV, so beside a steep edge they take in its tail.", "The rest of the states lies in shells that aren't named, such as most elements' outer s, or in no orbital, as between the atoms. Most metals' empty p shells aren't projected on, so their neighbours' counts and shares take in part of that weight.", "The d shell of Sc is wide enough to take in part of the neighbours' states, so its weight in the filled states and at the Fermi level can be too high."], "structure": {"cell": {"a": 9.267, "b": 5.346, "c": 13.617, "beta": 103.2}, "sites": [["Sc", "8f", 0.0464, 0.081, 0.8982], ["Ti", "8f", 0.1098, 0.4112, 0.0797], ["Ti", "8f", 0.2261, 0.4191, 0.4203], ["Ga", "4e", 0, 0.478, 0.25], ["Ga", "8f", 0.2196, 0.1356, 0.2508], ["N", "4c", 0.25, 0.25, 0], ["N", "8f", 0.0838, 0.2513, 0.4999]], "relaxed_in": "r²SCAN", "starting_structure": "a calculated one from the Open Quantum Materials Database"}, "values": {"filled_shells": {"Sc 3d": {"electrons_per_atom": 1.7, "centre_eV": -2.71, "lower_mark_eV": -6.0, "upper_mark_eV": -0.5}, "Ti 3d": {"electrons_per_atom": 2.7, "centre_eV": -2.68, "lower_mark_eV": -5.8, "upper_mark_eV": -0.5}, "Ga 4s": {"electrons_per_atom": 1.1, "centre_eV": -6.8, "lower_mark_eV": -9.6, "upper_mark_eV": -3.2}, "Ga 4p": {"electrons_per_atom": 2.4, "centre_eV": -3.11, "lower_mark_eV": -7.5, "upper_mark_eV": -1.2}, "N 2p": {"electrons_per_atom": 4.1, "centre_eV": -5.26, "lower_mark_eV": -6.3, "upper_mark_eV": -4.3}}, "states_at_the_fermi_level_per_eV_per_atom": 0.37, "mean_states_per_eV_per_atom_in_ranges_from_the_fermi_level": {"−1.5 to 0 eV": 0.38, "−0.3 to 0 eV": 0.3, "0 to 0.3 eV": 0.51, "0 to 1.5 eV": 0.58}, "shares_at_the_fermi_level_percent": {"Ti 3d": 57, "Sc 3d": 23, "Ga 4p": 11, "N 2p": 3, "Ga 4s": 3, "the rest": 4}, "states_at_the_fermi_level_per_eV_per_atom_of_its_element": {"Sc 3d": 0.51, "Ti 3d": 0.63, "Ga 4s": 0.037, "Ga 4p": 0.16, "N 2p": 0.042}}, "ground_state": {"method": "r²SCAN", "program": "our DFT code", "energy_above_hull_meV_per_atom": 0, "magnetic_order": "none"}, "notes_on_the_results": {"notes": ["Within 1.5 eV of the Fermi level the density of states, per eV and atom and averaged over about 0.1 eV, is highest (0.95) at the lower end of that range. Within 1.5 eV of the Fermi level it is lowest (0.30) at −0.20 eV."]}, "run_times": {"this_property": ["Our DFT code, r²SCAN single point with density of states (24 atoms, 8×8×8 k-mesh, 14×14×14 k-mesh for the density of states): 4.2 min on 16 vCPUs (AMD EPYC)."]}}